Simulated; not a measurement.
{"series": "Core levels after adsorption of the hydrides of C, N, O and F on hydroxylated monoclinic HfO₂(-111), with 2.3 terminal OH and 2.3 bridging OH per nm²", "what_changes": "the element", "about": "These values are gathered from the members' own records, and the series may have further members that aren't given here. A pair of members is compared in the methods that have both. The methods disagree on it if two put it in opposite orders, each by more than any stated margin, and it's otherwise too close to tell if one is within that margin. Signs are counted likewise. A percentage is null where the mean size is within the margin. Agreement between methods doesn't show that they're right.", "quantities": [{"quantity": "shift of the named atom's line from the free molecule's, in eV", "methods_and_checks": ["Plane-wave PAW DFT in VASP 6.6.1, as the difference of total energies with and without a core hole, corrected on a surface for the hole's periodic images. Each functional takes the same structure, which r²SCAN+rVV10 in our DFT code relaxed, mostly from a learned potential's proposal. Each element's binding energies are tied to one measured line, so the functionals' agreement on their size shows little, and it's their changes between members that test them. The runs have a frozen core, and on our test molecules r²SCAN's 2p shifts of Al, Si, P and S were on average 6 to 7% larger than all-electron PySCF's, by up to 0.6 eV, and some metals' were off by as large a share or more. A small shift whose initial- and final-state parts nearly cancel can be off by a larger one. A member with unlike atoms of an element gives the sort that its note names. Unless the quantity names an element, that atom can be of another element from one member to the next, as the one that binds comes first. Outside metals each face has its own zero, its vacuum level, so a change of binding energy between faces includes that of their potentials, and spectra wouldn't show it as it stands. Members can differ in their site and coverage, and their own records have the known errors."], "members": [{"member": "NH3", "note": "1s of N in NH3, bonded to 3 H, and to Hf of the surface; counted from free NH3's N bonded to 3 H; its sort is unchecked against measurements", "r²SCAN": -0.45, "HSE06": -0.4, "PBEsol": -0.53}, {"member": "H2O", "note": "1s of O in H2O, bonded to 2 H, and to Hf of the surface; counted from free H2O's O bonded to 2 H; its sort is unchecked against measurements", "r²SCAN": -1.45, "HSE06": -1.43, "PBEsol": -1.55}, {"member": "HF", "note": "1s of F in HF, bonded to H, and to Hf of the surface; counted from free HF's F bonded to H; its sort is unchecked against measurements", "r²SCAN": -2.59, "HSE06": -2.63, "PBEsol": -2.71}], "agreement": {"margin": 0.1, "all methods": {"on_each_member's_sign": {"agree": 3, "disagree": 0}, "on_each_pair's_order": {"agree": 3, "disagree": 0}}, "HSE06 against r²SCAN": {"on_each_member's_sign": {"agree": 3, "disagree": 0}, "on_each_pair's_order": {"agree": 3, "disagree": 0}, "mean_difference": 0.01, "mean_absolute_difference_as_percent_of_the_mean_size": 2.4, "mean_absolute_difference_in_changes_between_members_as_percent_of_their_mean_size": 4.2}, "PBEsol against r²SCAN": {"on_each_member's_sign": {"agree": 3, "disagree": 0}, "on_each_pair's_order": {"agree": 3, "disagree": 0}, "mean_difference": -0.1, "mean_absolute_difference_as_percent_of_the_mean_size": 6.7, "mean_absolute_difference_in_changes_between_members_as_percent_of_their_mean_size": 1.9}}}, {"quantity": "shift from the substrate's own line, of a surface atom that the species has changed, in eV", "methods_and_checks": ["Plane-wave PAW DFT in VASP 6.6.1, as the difference of total energies with and without a core hole, corrected on a surface for the hole's periodic images. Each functional takes the same structure, which r²SCAN+rVV10 in our DFT code relaxed, mostly from a learned potential's proposal. Each element's binding energies are tied to one measured line, so the functionals' agreement on their size shows little, and it's their changes between members that test them. The runs have a frozen core, and on our test molecules r²SCAN's 2p shifts of Al, Si, P and S were on average 6 to 7% larger than all-electron PySCF's, by up to 0.6 eV, and some metals' were off by as large a share or more. A small shift whose initial- and final-state parts nearly cancel can be off by a larger one. A member with unlike atoms of an element gives the sort that its note names. Unless the quantity names an element, that atom can be of another element from one member to the next, as the one that binds comes first. Outside metals each face has its own zero, its vacuum level, so a change of binding energy between faces includes that of their potentials, and spectra wouldn't show it as it stands. Members can differ in their site and coverage, and their own records have the known errors."], "members": [{"member": "NH3", "note": "4f7/2 of surface Hf bonded to 6 O, and to N of the species; its sort is unchecked against measurements", "r²SCAN": 0.13, "HSE06": 0.13, "PBEsol": 0.12}, {"member": "H2O", "note": "4f7/2 of surface Hf bonded to 6 O, and to O of the species; its sort is unchecked against measurements", "r²SCAN": 0.15, "HSE06": 0.17, "PBEsol": 0.15}, {"member": "HF", "note": "4f7/2 of surface Hf bonded to 6 O, and to F of the species; its sort is unchecked against measurements", "r²SCAN": 0.3, "HSE06": 0.32, "PBEsol": 0.29}], "agreement": {"margin": 0.1, "all methods": {"on_each_member's_sign": {"agree": 3, "disagree": 0}, "on_each_pair's_order": {"agree": 2, "disagree": 0, "too_close_to_tell": 1}}, "HSE06 against r²SCAN": {"on_each_member's_sign": {"agree": 3, "disagree": 0}, "on_each_pair's_order": {"agree": 2, "disagree": 0, "too_close_to_tell": 1}, "mean_difference": 0.0133, "mean_absolute_difference_as_percent_of_the_mean_size": 6.9, "mean_absolute_difference_in_changes_between_members_as_percent_of_their_mean_size": 11.8}, "PBEsol against r²SCAN": {"on_each_member's_sign": {"agree": 3, "disagree": 0}, "on_each_pair's_order": {"agree": 2, "disagree": 0, "too_close_to_tell": 1}, "mean_difference": -0.00667, "mean_absolute_difference_as_percent_of_the_mean_size": 3.4, "mean_absolute_difference_in_changes_between_members_as_percent_of_their_mean_size": 5.9}}}]}